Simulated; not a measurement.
{"formula": "Zr2NiRu", "space_group": "P4/mmm", "property": "magnetic moments under pressure", "method": {"name": "r²SCAN, from cells of slightly less and more volume with the shape and atoms relaxed, at 0 K", "program": "dft", "known_error": "In our tests of r²SCAN on three strongly magnetic metals, the net moment's fall with pressure was within 12% of the measured one in two of them, but three times too small in YFe₂, and in 29 crystals whose d ln m/d ln V was 1 or more, another meta-GGA found no magnetic order in half, and typically differed by a factor of two in the rest."}, "caution": "The crystal's structure or ground state is in some doubt; see the notes after the results.", "values": {"log_moment_slope_with_log_volume": 3.39, "hydrostatic_bulk_modulus_GPa": 161}, "structure": {"cell": {"a": 3.243, "c": 6.422}, "sites": [["Zr", "2g", 0, 0, 0.2458], ["Ni", "1c", 0.5, 0.5, 0], ["Ru", "1d", 0.5, 0.5, 0.5]], "relaxed_in": "r²SCAN", "starting_structure": "a calculated one from the Alexandria database"}, "ground_state": {"method": "r²SCAN", "program": "dft", "energy_above_hull_meV_per_atom": 84, "magnetic_order": "antiferromagnetic"}, "notes_on_the_results": {"notes": ["With 2% less and more volume (steps of 0.02 in ln V), and the shape and atoms relaxed, in the same magnetic order, the pressure changes by +3.33 and −3.09 GPa, which is a bulk modulus of 161 GPa. Each 1% of volume changes a by 0.32% and c by 0.37%.", "The integral of the spin density's size, which is 0.25 μB per atom, changes by −7.31% when squeezed and by +6.24% when stretched, so d ln m/d ln V is 3.39.", "The remaining notes are on the crystal's structure and ground state.", "Only some starts reach its moments, and DFT often gives such a metal moments that the real one lacks, so this one's may not be real."]}, "run_times": {"this_property": ["r²SCAN relaxation in a fixed cell, 5 runs (8 atoms, 800 k-points, spin-polarised): from 21 s to 60 s (both of those: 2 steps) on 16 vCPUs (Intel Xeon), summing to 2.9 min."]}}